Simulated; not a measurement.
{"formula": "Cd7P10", "space_group": "Fdd2", "property": "effective masses", "method": {"name": "r²SCAN without spin–orbit coupling or phonons, as the bare bands' conductivity masses, averaged over each edge's carriers at 300 K", "program": "The DFT code and BoltzTraP2 26.3.1", "known_error": "In our tests against HSE06 with spin–orbit coupling, r²SCAN's mean masses were 8% off for the electrons of 12 semiconductors and 13% off for the holes of nine, which were mostly too light."}, "notes": ["A carrier's mass is the harmonic mean over directions.", "The distance to the next band is the least at one k-point, among the states within 0.1 eV of the edge.", "Coordinates of k are in the reciprocal axes of the conventional cell.", "The remaining notes are on the crystal's structure and ground state.", "The gap in r²SCAN is typically 20 to 30% too narrow, by our tests."], "values": {"electron_mass_mₑ": 0.39, "electron_masses_by_direction_mₑ": {"along c": 0.21, "along b": 0.5, "along a": 1.1}, "electron_density_of_states_mass_mₑ": 0.69, "effective_density_of_conduction_states_at_300_K_per_cm3": 1.4e+19, "conduction_bottom_at": "near k = (0.67, 0, 0)", "distance_to_the_next_conduction_band_eV": 0.0, "hole_mass_mₑ": 0.71, "hole_masses_by_direction_mₑ": {"along a": 0.52, "along b": 0.83, "along c": 0.89}, "hole_density_of_states_mass_mₑ": 0.74, "effective_density_of_valence_states_at_300_K_per_cm3": 1.6e+19, "valence_top_at": "Γ", "distance_to_the_next_valence_band_eV": 0.18}, "structure": {"cell": {"a": 23.102, "b": 27.709, "c": 4.645}, "sites": [["Cd", "8a", 0, 0, 0], ["Cd", "16b", 0.0029, 0.201, 0.4763], ["Cd", "16b", 0.117, 0.2879, 0.6587], ["Cd", "16b", 0.1192, 0.4184, 0.2796], ["P", "16b", 0.0338, 0.1339, 0.8369], ["P", "16b", 0.0367, 0.0642, 0.6321], ["P", "16b", 0.0417, 0.4365, 0.8641], ["P", "16b", 0.0445, 0.3701, 0.6096], ["P", "16b", 0.0822, 0.2484, 0.1998]], "relaxed_in": "r²SCAN", "starting_structure": "a measured one from the Crystallography Open Database"}, "ground_state": {"method": "r²SCAN", "program": "dft", "energy_above_hull_meV_per_atom": 21, "magnetic_order": "none"}, "run_times": {"this_property": ["r²SCAN single point with band energies, 6 runs (34 atoms, 12 k-points): from 34 s (bands at 20 k-points) to 6.6 min (bands at 320 k-points) on 16 vCPUs (AMD EPYC), summing to 20 min.", "r²SCAN single point with band energies (34 atoms, 12 k-points, bands at 1 k-point): 29 s on 4 vCPUs (AMD EPYC).", "BoltzTraP2, band interpolation and Boltzmann transport (34 atoms, 8 bands, 444 irreducible k-points): 12 s on 4 vCPUs (Intel Xeon).", "Together these used 5.4 vCPU-hours."]}}